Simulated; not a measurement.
{"formula": "Ni4IrPt3", "space_group": "C2/m", "property": "magnetocrystalline anisotropy and orbital moments", "method": {"name": "r²SCAN with spin–orbit coupling, in the projected form, by second variation, summed by tetrahedra, without the spins' canting", "program": "dft", "known_error": "On 20 ferromagnetic metals in our tests, given their measured structures and orders, it had the measured easy direction for 16 and the anisotropy constant within a factor of two for 10, but another order can reverse its sign. r²SCAN has no unique form for spins that can tilt. On 60 random magnets with small cells, in the DFT code but with smearing, older PAW data and coarser k-meshes, the spin–orbit part in its multicollinear form, which we trust less, differed from the projected form's by a median of 21%, and had the other sign for 6."}, "notes": ["The anisotropy field is 2K/M, the magnetic hardness is √(K/μ₀M²), and the bound on the energy product is for a coercivity as large as that field.", "With so heavy an element, second variation can be a third off a self-consistent result.", "The anisotropy is for 0 K, and includes the dipolar energy. We haven't tested the orbital moments against measurements.", "An element's sites are numbered as they come in the structure.", "The remaining notes are on the crystal's structure and ground state.", "The magnetic orders were compared without spin–orbit coupling, which is strong on Ir, and can change which is lowest.", "r²SCAN can give a metal moments that are too large, or that the real one lacks, and can choose the wrong order."], "structure": {"cell": {"a": 8.112, "b": 3.809, "c": 7.627, "beta": 118.05}, "sites": [["Ni", "4i", 0.2506, 0, 0.8779], ["Ni", "4i", 0.25, 0, 0.3723], ["Ir", "2a", 0, 0, 0], ["Pt", "2c", 0, 0, 0.5], ["Pt", "4i", 0.4984, 0, 0.7523]], "relaxed_in": "r²SCAN", "starting_structure": "a calculated one from the Alexandria database"}, "values": {"anisotropy_constant_MJ_per_m3": 12.9, "anisotropy_energy_meV_per_magnetic_atom": 1.7, "easy_axis": "[1 0 0.53]", "hard_axis": "[−0.03 0 1]", "direction_is_clear_of_the_k_point_error": true, "anisotropy_field_T": 53, "magnetic_hardness_parameter": 6.52, "bound_on_the_energy_product_kJ_per_m3": 76, "spin_magnetisation_T": 0.62, "orbital_moments_μB": {"spins along [1 0 0.53]": {"Ni1": 0.051, "Ni2": 0.051, "Ir": 0.114, "Pt1": 0.073, "Pt2": 0.091}, "spins along b": {"Ni1": 0.021, "Ni2": 0.017, "Ir": 0.159, "Pt1": 0.105, "Pt2": 0.113}}}, "ground_state": {"method": "r²SCAN", "program": "dft", "energy_above_hull_meV_per_atom": 33, "magnetic_order": "ferromagnetic"}, "notes_on_the_results": {"notes": ["Spin–orbit coupling is added to the collinear state by second variation. In r²SCAN the spin moments within atomic spheres are Ni1 0.93, Ni2 0.99, Ir 0.84, Pt1 0.36, Pt2 0.38 μB. The magnetic atoms are taken to be those of Ni1, Ni2 and Ir.", "The easiest direction is [1 0 0.53]. Spins along b cost 1.68 meV per magnetic atom more, and along [−0.03 0 1], the hardest, 1.86. The barrier between the first two is K = 12.93 MJ/m³, to within about 0.40 from the k-points and how they are summed.", "In meV per magnetic atom, the energy along b less that along [1 0 0.53] is made of +1.72 from spin–orbit coupling in second variation with smearing, −0.04 from removing the smearing and +0.00 from the dipolar fields between the atoms (without a sample's shape). Half the change in each element's spin–orbit energy is Ni +0.09, Ir +1.10, Pt +0.38. That splits what two elements cause together equally between them, and would add up to the first part if second order were exact.", "Orbital moments are means over a site's atoms, projected on orthogonalised (Löwdin) atomic orbitals, in second variation, and positive where parallel to the atom's spin.", "The dipolar part is summed over the spin density of the run without spin–orbit coupling. It leaves out each atom's field on itself, taking an atom to be all the points that lie nearest to it.", "In its projected form, r²SCAN sees the spin density only along the direction that is being tested, so a tilt of the spins away from that direction has no exchange field. Symmetry lets the spins cant when they lie along some of these directions. The projected form leaves out the energy of that canting, which can exceed the whole anisotropy, and reverse its sign.", "The finest k-mesh has 3,600 points. The directions' energies are summed on it by tetrahedra, which have no smearing but converge more slowly with the k-mesh. The density, the spin and orbital moments and the elements' shares have a Gaussian smearing of 0.1 eV. The PAW data and the cutoff, of 627 eV, are the defaults of the DFT code."]}, "run_times": {"this_property": ["r²SCAN single point (8 atoms, 450 k-points, spin-polarised): 22 s on 8 vCPUs (Intel Xeon).", "NumPy and SciPy, dipolar sum over the spin density: 2 s on 8 vCPUs (Intel Xeon).", "r²SCAN single point with force-theorem magnetic anisotropy, continued from the converged state (8 atoms, 450 k-points, 3,600-point k-mesh for the non-self-consistent bands, spin-polarised): 3.8 min on 8 vCPUs (Intel Xeon).", "Together these used 34 vCPU-minutes."]}}